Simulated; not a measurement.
{"step": "Al(N(CH3)2)(Cp)* → Al(N(CH3)2)* + (Cp)*", "abbreviations": {"Cp": "cyclopentadienyl, C5H5"}, "face": "Ni₂Al₃(10-11)", "about": "Part of a network of reactions for the thermal atomic layer deposition of Ni2Al3 on itself. The slab was cut from the crystal at rev-vdW-DF2's lattice (a = 4.023, c = 4.895 Å), and is 8.5 Å thick, with its lowest 56% of atoms held and Al outermost. In rev-vdW-DF2 it had the lowest surface energy of 27 endings of 9 low-index faces that aren't polar, each in its smallest cell, at chemical potentials midway between those of the film's equilibria with its two neighbouring solids. In rev-vdW-DF2's tests of this slab with Cl, CO and an adatom, a finer k-mesh than the energies' moved an energy of adsorption by up to 0.01 eV (0.9%), a wider cell (where the site was the same) by 0.01 eV (0.9%), and more held layers by 0.04 eV (2.9%), where the percentages are of those energies' mean size.", "method": "Plane-wave PAW DFT in our DFT code. rev-vdW-DF2 made the structures and vibrations, from starts that learned potentials proposed, and r²SCAN+rVV10, optB88-vdW and RPBE are single points on those structures. optB88-vdW is close kin to rev-vdW-DF2, so their agreement shows little, and RPBE has no dispersion, so it binds large fragments too weakly. A star marks what is adsorbed. Each fragment is alone in its cell on a clean face, where a film that grows is crowded and rough. Energies are electronic, with no zero-point energy unless they say so. The slab is Al60Ni30, with its lowest 50 atoms held, in a cell of 1.21 nm² by 27.5 Å, with a dipole correction. Its k-mesh is 2×2 shifted for structures and 3×3 for energies, which are extrapolated from a Gaussian smearing of 0.2 eV. Each energy had a search for lower electronic states. rev-vdW-DF2's also tested for a magnet, and the other methods have spin only where it found one. Wavenumbers are with the slab held still, so by the reduced mass the stretch of a bond to one of its atoms is too low, by up to about half where that atom is much the lighter. Reactants and products are each at their lowest found, and apart, from runs that aren't among those timed here. Atoms count as bonded within 1.22 times the sum of their covalent radii plus 0.1 Å, and hollows of different stacking aren't told apart.", "search": "The learned potential PET-MAD began 32 scans, and refined the lowest, which it also tried at 24 other places. Another learned potential climbed from 32 copies of the lowest tops. DFT tried 3 of the lowest paths, and a lower one may exist. Moves between sites and conformers are taken to be faster than the step. One calculator jumped between all these structures, which is the likely cause of any warning on its trajectory's energy.", "known_errors": ["Against 15 barriers of small molecules on Ru, Rh, Ir and NiAl, derived from measurements (three are those of functionals that match molecular beams, one of them RPBE), the mean absolute error was 0.41 eV (46% of the mean size) in rev-vdW-DF2, 0.50 (55%) in r²SCAN+rVV10, 0.35 (39%) in optB88-vdW and 0.16 (18%) in RPBE. On average rev-vdW-DF2 put the 7 from the gas 0.56 eV (77%) too low, the 5 splittings on the surface 0.29 eV (31%) too low and the 3 recombinations 0.28 eV (22%) too high. In rev-vdW-DF2, 29 differences between them of over 0.2 eV (0.87 on average) were 58% off, and 86% had the right sign. So rev-vdW-DF2 missed our pass mark (0.2 eV and 25%, with differences under 50% off and 85% right in sign). RPBE met it. Trends between faces are barely tested. No measured case had a halogen, a precursor or a large ligand, or was on Mo or a silicide.", "In all 26 whole reactions that were checked against tabulated enthalpies (of metal halides, carbonyls and RuO₄), all four methods put the way from the gaseous precursor to the film too far uphill, by a mean 1.6 to 1.9 eV a molecule (47% to 57% of the mean size). Their spread doesn't show this error, and how it's shared among the steps is unknown.", "A random 162 steps were searched again on PET-MAD alone, about three times as hard and from another seed. In rev-vdW-DF2 its top was over 0.1 eV lower (about 14% of a typical barrier) in 24, and that much higher in 11. Only 10 of the lower ones were converged saddles that lead to the products, and those were at most 0.5 eV lower.", "As a test of the program alone, VASP made r²SCAN+rVV10 single points on the same structures for 1099 steps of smaller fragments without spin. Its barriers differed from our DFT code's by a mean 0.004 eV (0.6% of their mean size), and by at most 0.03."], "outcome": "The top is a saddle that was converged on DFT's forces, with a negative curvature along its mode. DFT relaxations from its two sides gave the structures before and after it. Those could stop at 0.05 eV/Å, so either may be a shelf and no true minimum.", "top_above_the_reactants_eV": {"rev-vdW-DF2": 0.64, "r²SCAN+rVV10": 0.7, "optB88-vdW": 0.66, "RPBE": 0.54, "range": "0.16 eV, 25% of their mean size (0.06 eV without RPBE)"}, "reaction_energy_eV": {"rev-vdW-DF2": -0.28, "r²SCAN+rVV10": -0.27, "optB88-vdW": -0.25, "RPBE": -0.3, "range": "0.05 eV, 18% of their mean size (0.03 eV without RPBE)", "signs": "agree"}, "rates": {"about": "By transition-state theory, at kT/h over the highest in free energy of the top and the two sides, with no tunnelling, diffusion or count of equivalent paths. Where two fragments meet, a constant is per site, and is to be multiplied by both coverages. The adsorbate's atoms vibrate harmonically on a rigid slab, with imaginary modes and those under 50 cm⁻¹ raised to that, which understates the entropy of what is loosely bound.", "°C": [200, 300, 400], "forward": {"rev-vdW-DF2_zero_point_change_to_the_top_eV": 0.01, "rev-vdW-DF2_prefactor_over_the_top_at_300_°C_per_s": "2.9e+13", "log10_rate_constant_per_s": {"rev-vdW-DF2": [6.5, 7.8, 8.7], "r²SCAN+rVV10": [5.8, 7.2, 8.2], "optB88-vdW": [6.3, 7.6, 8.5], "RPBE": [7.6, 8.6, 9.4], "range": [1.8, 1.4, 1.2], "range_without_RPBE": [0.7, 0.6, 0.5]}}, "backward": {"rev-vdW-DF2_zero_point_change_to_the_top_eV": 0.0, "rev-vdW-DF2_prefactor_over_the_top_at_300_°C_per_s": "3.2e+13", "log10_rate_constant_per_s": {"rev-vdW-DF2": [3.6, 5.4, 6.6], "r²SCAN+rVV10": [3.1, 5.0, 6.3], "optB88-vdW": [3.6, 5.4, 6.6], "RPBE": [4.4, 6.1, 7.2], "range": [1.3, 1.1, 0.9], "range_without_RPBE": [0.5, 0.4, 0.3]}}}, "in_rev-vdW-DF2": {"apart": {"Al(N(CH3)2)(Cp)*": "Al to 4 Al; N to 1 Al; C to 1 Al (×2)", "Al(N(CH3)2)*": "Al to 4 Al; N to 1 Al", "(Cp)*": "C to 1 Al (×3)"}, "along_the_path": {"before": {"eV_against_the_top_on_the_structures_mesh": -0.41, "parting_Al1–C17_Å": 2.07, "bonded": "Al to 4 Al; N to 1 Al"}, "top": {"eV_against_the_top_on_the_structures_mesh": 0.0, "parting_Al1–C17_Å": 2.48, "bonded": "Al to 4 Al; N to 1 Al; C to 1 Al"}, "after": {"eV_against_the_top_on_the_structures_mesh": -0.18, "parting_Al1–C17_Å": 3.36, "bonded": "Al to 4 Al; N to 1 Al; C to 1 Al (×2)"}}, "at_the_top": {"bonds_to_the_slab_Å": {"Al1–Al(s)": [2.56, 2.67, 2.68, 2.75], "N6–Al(s)": [2.06], "C11–Al(s)": [2.25]}, "own_bonds_Å": {"Al1–N6": 1.99, "C2–N6": 1.48, "N6–C7": 1.48, "C11–C13": 1.46, "C13–C15": 1.38, "Al1–C17": 2.48, "C15–C17": 1.45, "C11–C19": 1.44, "C17–C19": 1.41}, "bader_charge_e": -1.1, "bader_charges_e": {"Al1": 0.59, "C2": 0.29, "N6": -1.5, "C7": 0.29, "C11": -0.41, "C13": -0.11, "C15": -0.05, "C17": -0.27, "C19": -0.06}, "work_function_eV": {"clean": 3.87, "with_it": 3.38}, "largest_move_of_a_slab_atom_Å": 0.31, "wavenumbers_cm-1": "41i 65 90 97 103 127 132 170 174 193 203 222 251 263 275 345 403 494 568 586 655 674 726 802 812 840 862 888 962 983 1014 1027 1043 1073 1088 1101 1129 1199 1223 1302 1341 1375 1387 1401 1419 1435 1436 1444 1449 2875 2883 2926 2935 2968 2988 3025 3042 3091 3124 3131", "structure_Å": "Al1 0.00 0.00 1.82; C2 -2.31 -1.56 2.84; H3 -2.24 -1.27 3.91; H4 -2.90 -0.79 2.31; H5 -2.86 -2.52 2.79; N6 -0.98 -1.69 2.23; C7 -0.23 -2.74 2.95; H8 -0.76 -3.71 2.86; H9 -0.14 -2.49 4.02; H10 0.78 -2.84 2.52; C11 -2.06 3.47 2.43; H12 -2.91 4.15 2.51; C13 -0.69 3.91 2.71; H14 -0.32 4.92 2.57; C15 0.02 2.85 3.25; H16 1.07 2.86 3.53; C17 -0.88 1.72 3.39; H18 -0.71 0.88 4.06; C19 -2.15 2.13 2.93; H20 -3.06 1.55 2.97; Al(s) -1.63 0.78 -0.13; Al(s) 1.73 -1.19 0.06; Al(s) 1.09 1.52 0.07; Al(s) -0.98 -1.86 0.17; Al(s) -2.34 3.42 0.20"}}, "run_times": ["a search for a fragment's poses with the learned potential PET-MAD (110 atoms): 1,219 s on 16 vCPUs (AMD EPYC).", "a search for a step's saddles with the learned potential PET-MAD (110 atoms): 1,696 s on 16 vCPUs (AMD EPYC).", "rev-vdW-DF2 search for a saddle and its ends in our DFT code, with the learned potential PET-MAD choosing the steps, 2 runs (110 atoms): 1,474 to 2,799 s each on 16 vCPUs (AMD EPYC, Intel Xeon).", "rev-vdW-DF2 relaxation of a slab in our DFT code (90 atoms): 31 s on 16 vCPUs (AMD EPYC).", "rev-vdW-DF2 single point on a slab in our DFT code, with a search for lower electronic states, 3 runs (90 to 110 atoms): 22 to 632 s each on 16 vCPUs (AMD EPYC, Intel Xeon).", "r²SCAN+rVV10 single point on a slab in our DFT code, with a search for lower electronic states, 2 runs (90 to 110 atoms): 129 to 209 s each on 16 vCPUs (AMD EPYC, Intel Xeon).", "optB88-vdW single point on a slab in our DFT code, with a search for lower electronic states, 2 runs (90 to 110 atoms): 107 to 123 s each on 16 vCPUs (Intel Xeon).", "RPBE single point on a slab in our DFT code, with a search for lower electronic states, 2 runs (90 to 110 atoms): 88 to 205 s each on 16 vCPUs (Intel Xeon).", "searches for saddles and their ends with a learned potential, and not DFT (110 atoms): 41 s on one shared H100.", "rev-vdW-DF2 force constants of an adsorbate by finite differences in our DFT code, 4 runs (110 atoms): 452 to 1,054 s each on 16 vCPUs (AMD EPYC, Intel Xeon)."]}